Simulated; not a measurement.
{"formula": "Ba2AuHfSe5", "space_group": "Cmc2_1", "property": "electric field gradients and quadrupole couplings", "method": {"name": "r²SCAN+rVV10", "program": "dft", "known_error": "These runs use's own PAW data, which differ from the ground state's."}, "notes": ["The gradients are for atoms at rest. Vzz is the tensor's principal value of largest size. A coupling is the size of eQVzz/h, for the isotope's tabulated quadrupole moment Q (Stone, IAEA, INDC(NDS)-0833, 2021). A site's number counts its element's sites in the structure's order.", "Spin–orbit coupling is left out, which can move the gradients at and beside Au and Hf. In our tests it moved some heavy elements' by next to nothing, and Bi's in Bi₂Se₃ by over half."], "caution": "Some of these results are doubtful; see the notes after them.", "values": {"sites": {"Ba1": {"Vzz_1e21_V_per_m2": -6.79, "asymmetry": 0.07, "isotope": "137Ba", "quadrupole_coupling_size_MHz": 38.8, "highest_NQR_line_MHz": 19.4}, "Ba2": {"Vzz_1e21_V_per_m2": -5.42, "asymmetry": 0.11, "isotope": "137Ba", "quadrupole_coupling_size_MHz": 30.9, "highest_NQR_line_MHz": 15.5}, "Au": {"Vzz_1e21_V_per_m2": -26.0, "asymmetry": 0.78, "Vzz_axis": "towards a neighbouring Se", "isotope": "197Au", "quadrupole_coupling_size_MHz": 343, "highest_NQR_line_MHz": 188}, "Hf": {"Vzz_1e21_V_per_m2": -10.5, "asymmetry": 0.38, "isotope": "177Hf", "quadrupole_coupling_size_MHz": 853, "highest_NQR_line_MHz": 180}, "Se1": {"Vzz_1e21_V_per_m2": -27.4, "asymmetry": 0.86}, "Se2": {"Vzz_1e21_V_per_m2": 7.52, "asymmetry": 0.83}, "Se3": {"Vzz_1e21_V_per_m2": -5.96, "asymmetry": 0.96}, "Se4": {"Vzz_1e21_V_per_m2": -3.24, "asymmetry": 0.82}, "Se5": {"Vzz_1e21_V_per_m2": 20.2, "asymmetry": 0.44}}}, "structure": {"cell": {"a": 4.019, "b": 19.348, "c": 12.936}, "sites": [["Ba", "4a", 0, 0.123, 0], ["Ba", "4a", 0, 0.1235, 0.3904], ["Au", "4a", 0, 0.4598, 0.1147], ["Hf", "4a", 0, 0.2155, 0.6954], ["Se", "4a", 0, 0.0726, 0.7209], ["Se", "4a", 0, 0.291, 0.0547], ["Se", "4a", 0, 0.2924, 0.334], ["Se", "4a", 0, 0.3494, 0.6962], ["Se", "4a", 0, 0.498, 0.4363]], "relaxed_in": "r²SCAN+rVV10", "starting_structure": "a calculated one from the Alexandria database"}, "ground_state": {"method": "r²SCAN+rVV10", "program": "dft", "energy_above_hull_meV_per_atom": 77, "magnetic_order": "none"}, "notes_on_the_results": {"notes": ["By Löwdin's projections in the DFT code, Au's d orbitals hold 9.60 electrons, and dxy + dx²−y² − (dxz + dyz)/2 − dz² is +0.15, with z along the axis of Vzz. These counts move charge from anions to cations, so they compare only between sites with like neighbours, and to about 0.03 electron. A positive imbalance makes Vzz more positive, but uneven p orbitals, which aren't counted, often outweigh it.", "The gradient at Au is less sure than the known error says. Those of linear gold(I) were 11 to 38% too small, and those of square-planar gold(III) up to 1.9 mm/s off, most of all where the measured one is near zero.", "At Ba1, Ba2, Hf, Se1, Se2, Se3, Se4 and Se5, a coarser mesh of k-points may change the gradient by up to a quarter, or by 0.04 × 10²¹ V/m² where it is small.", "Where the asymmetry is near 1, Vzz's sign and axis say little."]}, "run_times": {"this_property": ["r²SCAN+rVV10 single point with electric field gradients (18 atoms, 432 k-points): 61 s on 16 vCPUs (Intel Xeon).", "r²SCAN+rVV10 single point with electric field gradients on a coarser k-mesh as a check (18 atoms, 180 k-points): 4.1 min on 4 vCPUs (Intel Xeon).", "r²SCAN+rVV10 single point (18 atoms, 180 k-points): 59 s on 16 vCPUs (AMD EPYC).", "Together these used 48 vCPU-minutes."]}}